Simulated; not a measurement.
{"formula": "Y7RuBr12", "space_group": "R-3", "property": "relaxed structure and formation energy", "method": {"name": "r²SCAN+rVV10", "program": "dft", "known_error": "On compounds with a large volume per atom in our tests, it missed measured formation enthalpies by 0.06 eV per atom and volumes by 1.7% on average. Its competing phases and elements may have used any of our builds. Put on one zero, their energies agreed within 0.13 meV per atom in nine of ten, but about one magnetic run in fifty ended in another state."}, "notes": ["A learned potential took the relaxation's first steps, and DFT finished it. No distortion of lower symmetry was looked for, except any that an order of spins or orbitals brings, so the crystal may be unstable against one.", "The hull is built from a list of measured and predicted phases of these elements, in the same method. Most of those were relaxed by a learned potential and then loosely by DFT, which in a few left the potential's cell as it was.", "In our tests the cohesive energies of 22 transition metals missed by 0.4 eV per atom on average, and a compound carries its elements' errors in proportion.", "The states at the Fermi level are averaged over about 0.1 eV.", "A label such as Y1 counts that element's sites, in the structure's order.", "Our list of phases has no other structure of this formula, so none was compared.", "Without a U, r²SCAN+rVV10 can turn an insulating oxide or halide with moments into a metal.", "r²SCAN+rVV10 can give a metal moments that are too large, or that the real one lacks, and can choose the wrong order."], "structure": {"cell": {"a": 14.578, "c": 9.916}, "sites": [["Y", "3a", 0, 0, 0], ["Y", "18f", 0.0453, 0.1661, 0.3467], ["Ru", "3b", 0, 0, 0.5], ["Br", "18f", 0.0205, 0.5882, 0.1604], ["Br", "18f", 0.0505, 0.183, 0.8459]], "relaxed_in": "r²SCAN+rVV10", "before_relaxation": {"source": "a guess, made by putting other elements into another crystal's structure, and relaxing or resizing it with learned potentials", "space_group": "R-3", "cell": {"a": 14.742, "c": 10.191}, "sites": [["Y", "3a", 0, 0, 0], ["Y", "18f", 0.044, 0.1657, 0.3517], ["Ru", "3b", 0, 0, 0.5], ["Br", "18f", 0.0191, 0.5819, 0.162], ["Br", "18f", 0.0487, 0.1752, 0.8408]]}}, "values": {"formation_energy_eV_per_atom": -1.8, "energy_above_hull_meV_per_atom": 13, "cohesive_energy_eV_per_atom": 4.54, "band_gap_eV": 0.0, "states_at_fermi_level_per_eV_per_atom": 0.24, "unenhanced_sommerfeld_coefficient_mJ_per_K2_per_mol_of_atoms": 0.56, "density_g_per_cm3": 4.59, "volume_Å3_per_atom": 30.42, "magnetic_order": "ferromagnetic", "kind_of_order_is_decided_in_this_method": true, "net_moment_μB_per_formula_unit": 1.0, "dimensions_of_bonding": 3, "is_polar": false, "nearest_neighbours_Å": {"Y–Ru": 2.65, "Y–Br": 2.83}, "neighbours": {"Y1": "6 Br at 2.83 Å [YBr₆ octahedron, angles 86 to 94°]", "Y2": "1 Ru at 2.65 Å and 5 Br at 2.90 to 2.99 Å", "Ru": "6 Y at 2.65 Å [octahedron]", "Br1": "3 Y (1 at 2.90, 1 at 2.92 and 1 at 2.99 Å)", "Br2": "3 Y (1 at 2.83, 1 at 2.97 and 1 at 2.98 Å)"}, "shortest_distances_of_other_pairs_Å": {"Y–Y": 3.73}, "lowest_mixture_of_other_formulas": [{"formula": "Y4RuBr5", "space_group": "P4_2/nnm", "share_of_atoms": 0.5, "formation_energy_eV_per_atom": -1.606, "structure_is_from": "the Materials Project"}, {"formula": "Y2Br5", "space_group": "P2_1/m", "share_of_atoms": 0.35, "formation_energy_eV_per_atom": -2.055, "structure_is_by_analogy": true}, {"formula": "YBr2", "space_group": "P6_3/mmc", "share_of_atoms": 0.15, "formation_energy_eV_per_atom": -1.941, "structure_is_by_analogy": true}], "energy_above_that_mixture_meV_per_atom": 13}, "notes_on_the_results": {"notes": ["Through its 6 Br, Y1 shares edges with 6 Y. Through its 5 Br, Y2 shares edges with 2 Y, and corners with 6 Y (Y–Br–Y 78 to 176°). That count leaves out Ru.", "The formation energy is relative to hcp Y (ferromagnetic in r²SCAN+rVV10, unlike the real metal; the moments lower that metal by about 40 meV per Y atom), hcp Ru and solid Br₂."]}, "run_times": {"relaxation_and_ground_state": ["The learned potential PET-MAD, first guess at the structure, which DFT may not use (20 atoms): 13 s on 4 vCPUs (Intel Xeon).", "r²SCAN+rVV10 single point, 11 runs: from 11 s (20 atoms, 54 k-points, light settings) to 45 s (20 atoms, 162 k-points, spin-polarised) on 16 vCPUs (Intel Xeon), summing to 4.7 min.", "r²SCAN+rVV10 relaxation (20 atoms, 4×4×4 k-mesh, spin-polarised, 6 steps): 37 s on 16 vCPUs (Intel Xeon).", "r²SCAN+rVV10 single point with band energies, 2 runs (20 atoms, 162 k-points, spin-polarised): 1.7 min (bands at 38 k-points) and 1.8 min (bands at 89 k-points) on 16 vCPUs (Intel Xeon).", "Together these used 2.4 vCPU-hours."]}}